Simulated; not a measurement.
{"formula": "Ta2NbAl2", "space_group": "P4/mbm", "property": "relaxed structure and formation energy", "method": {"name": "r²SCAN", "program": "dft", "known_error": "On alloys and other crystals with few anions or none in our tests, it missed measured formation enthalpies by 0.05 eV per atom and volumes by 1.5% on average. Its competing phases and elements may have used any of our builds. Put on one zero, their energies agreed within 0.13 meV per atom in nine of ten, but about one magnetic run in fifty ended in another state."}, "notes": ["A learned potential took the relaxation's first steps, and DFT finished it. No distortion of lower symmetry was looked for, except any that an order of spins or orbitals brings, so the crystal may be unstable against one.", "The values with spin–orbit coupling rest on a further run, with no atom moved. All the others leave it out.", "The hull is built from a list of measured and predicted phases of these elements, in the same method. Most of those were relaxed by a learned potential and then loosely by DFT, which in a few left the potential's cell as it was.", "In our tests the cohesive energies of 22 transition metals missed by 0.4 eV per atom on average, and a compound carries its elements' errors in proportion.", "The states at the Fermi level are averaged over about 0.1 eV.", "The formation energy is relative to bcc Ta, bcc Nb and fcc Al.", "Our list of phases has no other structure of this formula, so none was compared."], "values": {"formation_energy_eV_per_atom": -0.27, "energy_above_hull_meV_per_atom": 72, "cohesive_energy_eV_per_atom": 6.18, "band_gap_eV": 0.0, "states_at_fermi_level_per_eV_per_atom": 0.31, "unenhanced_sommerfeld_coefficient_mJ_per_K2_per_mol_of_atoms": 0.74, "density_g_per_cm3": 10.0, "volume_Å3_per_atom": 16.9, "magnetic_order": "none", "formation_energy_with_spin_orbit_eV_per_atom": -0.272, "band_gap_with_spin_orbit_eV": 0.0, "states_at_fermi_level_with_spin_orbit_per_eV_per_atom": 0.33, "dimensions_of_bonding": 3, "is_polar": false, "nearest_neighbours_Å": {"Al–Al": 2.47, "Ta–Al": 2.63, "Nb–Al": 2.75}, "neighbours": {"Ta": "6 Al (2 at 2.63 and 4 at 2.74 Å), 4 Nb at 3.11 Å and 3 Ta (1 at 3.43 and 2 at 3.49 Å)", "Nb": "4 Al at 2.75 Å, 8 Ta at 3.11 Å and 2 Nb at 3.49 Å", "Al": "1 Al at 2.47 Å, 6 Ta (2 at 2.63 and 4 at 2.74 Å) and 2 Nb at 2.75 Å"}, "lowest_mixture_of_other_formulas": [{"formula": "Ta2Al", "space_group": "P4_2/mnm", "share_of_atoms": 0.6, "formation_energy_eV_per_atom": -0.302, "structure_is_from": "the Materials Project"}, {"formula": "Nb2Al", "space_group": "P4_2/mnm", "share_of_atoms": 0.24, "formation_energy_eV_per_atom": -0.349, "structure_is_from": "the Materials Project"}, {"formula": "NbAl3", "space_group": "I4/mmm", "share_of_atoms": 0.16, "formation_energy_eV_per_atom": -0.481, "structure_is_from": "the Materials Project"}], "energy_above_that_mixture_meV_per_atom": 72}, "structure": {"cell": {"a": 6.961, "c": 3.488}, "sites": [["Ta", "4g", 0.174, 0.674, 0], ["Nb", "2b", 0, 0, 0.5], ["Al", "4h", 0.3743, 0.8743, 0.5]], "relaxed_in": "r²SCAN", "before_relaxation": {"source": "a calculated one from the Alexandria database", "space_group": "P4/mbm", "cell": {"a": 6.99, "c": 3.502}, "sites": [["Ta", "4g", 0.1741, 0.6741, 0], ["Nb", "2b", 0, 0, 0.5], ["Al", "4h", 0.3741, 0.8741, 0.5]]}}, "notes_on_the_results": {"notes": ["No lower state came from starting with parallel or opposed spins."]}, "run_times": {"relaxation_and_ground_state": ["The learned potential PET-MAD, first guess at the structure, which DFT may not use (10 atoms): 17 s on 4 vCPUs (AMD EPYC).", "r²SCAN single point, 10 runs: from 9 s (10 atoms, 180 k-points, light settings) to 40 s (20 atoms, 96 k-points, spin-polarised, light settings) on 4 vCPUs (Intel Xeon), summing to 3.6 min.", "r²SCAN single point, 2 runs (20 atoms, spin-polarised, light settings): 8 s (90 k-points) and 13 s (96 k-points) on 16 vCPUs.", "r²SCAN relaxation (10 atoms, 216 k-points, 6 steps): 23 s on 4 vCPUs (Intel Xeon).", "r²SCAN single point with band energies (10 atoms, 252 k-points, bands at 148 k-points): 7 s on 16 vCPUs (Intel Xeon).", "r²SCAN single point with density of states (10 atoms, 108 k-points, 864-point k-mesh for the density of states): 17 s on 4 vCPUs (Intel Xeon).", "r²SCAN+SOC single point with density of states (10 atoms, 108 k-points, 864-point k-mesh for the density of states): 23 s on 16 vCPUs (Intel Xeon).", "Together these used 32 vCPU-minutes."]}}